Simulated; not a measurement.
{"material": "amorphous Hf₅₇W₃₈La₅ oxide", "nominal_atomic_percent": {"Hf": 16.99, "La": 1.49, "O": 70.19, "W": 11.33}, "how_its_cells_were_made": "The learned potential PET-MAD-S 1.6 cooled 6 melts of about 100 atoms (starting temperature 4300 to 4500 K) at 94 to 99 K/ps, with its pressure corrected to DFT's, to 45% of their starting temperature, and then to 300 K in a few ps. VASP, in r²SCAN+rVV10 without spin, then relaxed each glass's atoms and volume at 0 K. Springs kept the hot anions from pairing. So fast a quench leaves more disorder than a real glass has, and the composition may really crystallise or unmix.", "cell": "Number 4 of 6. One cell's values scatter about the glass's.", "atoms_in_the_cell": {"Hf": 17, "La": 2, "O": 70, "W": 11}, "structure": {"method": "A learned potential's quench, last relaxed in r²SCAN+rVV10 by our DFT code.", "cubic_cell_side_angstrom": 11.251, "positions_angstrom": {"Hf": [[8.19, 5.11, 11.22], [9.65, 4.23, 8.27], [4.13, 1.32, 7.56], [0.81, 7.3, 3.86], [4.06, 3.88, 4.84], [1.04, 5.13, 6.42], [5.8, 10.85, 10.54], [3.53, 9.31, 5.71], [9.63, 10.07, 9.06], [0.41, 1.43, 7.81], [2.67, 9.81, 2.46], [8.38, 10.4, 0.84], [10.15, 7.6, 6.72], [4.18, 6.95, 3.47], [2.22, 1.19, 4.27], [8.45, 9.92, 3.98], [2.34, 4.39, 2.04]], "La": [[4.79, 4.09, 10.25], [7.7, 2.3, 1.91]], "O": [[10.08, 9.38, 11.11], [0.84, 10.87, 3.79], [9.73, 0.73, 0.91], [8.48, 3.61, 6.75], [7.99, 1.05, 6.94], [0.76, 2.34, 0.14], [4.7, 6.09, 8.75], [4.15, 4.8, 3.05], [8.76, 4.75, 1.98], [10.6, 10.96, 7.27], [8.12, 4.82, 9.28], [8.7, 5.37, 4.42], [5.82, 5.85, 4.72], [4.2, 6.82, 11.15], [0.31, 4.45, 1.89], [6.62, 3.97, 0.41], [4.85, 8.12, 4.92], [10.23, 2.45, 9.03], [2.26, 1.07, 8.22], [10.29, 8.89, 5.03], [4.75, 10.5, 6.76], [4.06, 8.39, 2.0], [4.08, 10.68, 0.87], [10.36, 8.34, 8.47], [5.8, 1.3, 6.22], [5.81, 3.72, 5.91], [5.88, 6.71, 2.21], [2.53, 8.4, 4.05], [6.91, 10.19, 5.28], [2.2, 7.62, 9.68], [3.41, 3.06, 0.91], [2.19, 6.26, 2.85], [4.62, 2.95, 8.37], [10.9, 0.31, 9.73], [7.58, 2.39, 4.29], [7.0, 0.69, 0.41], [8.0, 9.84, 7.66], [0.76, 7.16, 5.93], [5.02, 8.91, 9.86], [2.35, 3.09, 3.59], [9.35, 9.16, 2.23], [10.36, 5.71, 7.15], [0.33, 3.39, 7.14], [6.81, 6.69, 11.0], [3.42, 2.06, 5.7], [0.17, 5.21, 4.47], [8.1, 7.19, 6.42], [3.58, 8.23, 7.49], [10.81, 5.16, 9.89], [7.66, 7.94, 3.78], [3.43, 10.79, 4.18], [5.19, 1.69, 2.45], [4.66, 1.39, 10.74], [2.92, 5.15, 5.67], [6.5, 9.28, 0.77], [10.02, 2.92, 3.47], [9.26, 6.9, 0.44], [7.78, 11.15, 2.67], [0.77, 1.15, 5.75], [1.69, 5.54, 8.36], [2.21, 4.97, 11.09], [5.82, 0.25, 8.63], [0.53, 7.16, 0.1], [1.46, 9.75, 6.1], [0.87, 8.77, 2.11], [9.61, 0.05, 4.8], [2.43, 0.75, 2.14], [10.48, 6.85, 2.69], [7.92, 10.32, 10.09], [9.28, 3.18, 0.03]], "W": [[10.46, 1.83, 10.88], [10.21, 4.59, 3.1], [5.61, 7.62, 0.71], [1.17, 5.96, 10.06], [11.24, 10.63, 5.41], [6.71, 10.89, 6.94], [7.45, 6.56, 4.85], [3.99, 1.32, 1.23], [3.94, 7.62, 9.11], [7.2, 2.58, 5.97], [10.47, 8.02, 1.13]]}}, "density": {"method": "The volume that VASP's r²SCAN+rVV10 gave after the learned potential's quench.", "known_error": "It was 4% from the measured density (root mean square) in 45 oxide glasses and dense films.", "g_per_cm3": 7.53}, "thermal_conductivity": {"method": "Calculated by the harmonic theory of Allen and Feldman, in r²SCAN+rVV10 without spin, by our plane-wave PAW DFT code. That relaxed the cell's atoms again at its volume, to 0.003 eV/Å, and found its force constants by perturbation theory, at 500 eV and Γ. They were interpolated to 4×4×4 wavevectors, with the long-ranged forces of the Born charges. A mode's diffusivity sums its couplings to the others by the heat flux, and we gave that sum's delta function a Gaussian's standard deviation of 1.1 meV, which is four spacings of the lower half of the modes. The modes have Bose–Einstein statistics, and the structure is frozen at every temperature. Anharmonicity, the long free paths of sound waves, any electrons' heat and a film's interfaces are left out.", "known_error": "It usually reads low, and it failed its check on films. For about 55 bulk oxide glasses at room temperature, it gave a median 0.8 of the measured value, and 0.65 to 1.1 for eight in ten. About a quarter of those were measured as diffusivities, which we multiplied by our own heat capacities. For 19 oxide and nitride films the median was 0.8 too, but that range was 0.5 to 1.6, and it predicted the changes between one laboratory's films no better than assuming none. In–Zn and In–Ga–Zn oxides read 0.45 to 0.75, and no oxide of Hf or Zr could be checked. Other temperatures are nearly unchecked, and the cold values can be much lower still, as Si₃N₄'s was at 100 K.", "cautions": ["Some of these results are doubtful; see the notes after them."], "at_300_k_w_per_m_k": 0.623, "along_x_y_and_z_at_300_k_w_per_m_k": [0.574, 0.616, 0.678], "by_temperature_w_per_m_k": {"100 K": 0.349, "150 K": 0.451, "200 K": 0.526, "250 K": 0.581, "300 K": 0.623, "400 K": 0.678, "500 K": 0.71, "600 K": 0.73}, "notes_on_the_results": {"cautions": ["In this cell, some interpolated modes away from Γ are imaginary, and are left out."]}}, "dielectric_response": {"method": "Perturbation theory in r²SCAN+rVV10 by our DFT code, on a shifted 2×2×2 mesh, with the ions' part from the harmonic modes at Γ. One soft mode can dominate that part in a cell.", "known_error": "These weren't themselves checked against measurements. In 356 oxide cells both constants were a median 2% above those of a method in VASP, whose static constant erred by about 25% against measured oxides. That one was 1.6 to 1.8 times too high for five of nine films with much La or Zr, and only 0.4 to 0.6 of the four highest measured constants, those of Nb₂O₅, SrTa₂O₆, LaLuO₃ and a bismuth borate.", "electronic_dielectric_constant": 4.04, "static_dielectric_constant": 15.8, "mean_born_charges_e": {"Hf": 5.12, "La": 4.56, "O": -2.28, "W": 5.77}}, "run_times": ["r²SCAN+rVV10 relaxation, perturbation theory with a field and Allen–Feldman sums in our DFT code (100 atoms): 959 s on 16 vCPUs (AMD EPYC)."]}